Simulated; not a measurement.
{"formula": "OsCl4", "space_group": "Cmmm", "property": "lattice thermal conductivity", "of": {"temperature_K": 300}, "method": {"name": "the phonons' Boltzmann equation by relaxation times, with three-phonon and isotope scattering but none by spins, and wave-like tunnelling between branches, on forces from r²SCAN+rVV10", "program": "The DFT code and phono3py 4.13, with our own scripts for the force constants", "known_error": "In our tests near 300 K, some in PBEsol, crystals that were too anharmonic for this method or had imaginary modes came out at 0.3 to 4 times the measured value."}, "notes": ["The forces are those of the antiferromagnetic state that was calculated, at 0 K. Heat that the spins carry is left out, and so is their scattering of phonons. That scattering would lower the lattice's part, above all where the spins are disordered. In our test at 300 K, MnF₂, MnO and MnTe, and NiO and Fe₂O₃ with a U, came out at 0.7 to 1.4 times their measured conductivities, but Cr₂O₃ at 3.4 times.", "An element's sites are numbered in the order in which the structure lists them.", "Wavevectors q are in the reciprocal axes of the conventional cell.", "The values leave out spin–orbit coupling.", "The remaining notes are on the crystal's structure and ground state.", "Without a U, the gap in r²SCAN+rVV10 of a compound with moments on an open d shell can be several times too narrow.", "The magnetic orders were compared without spin–orbit coupling, which is strong on Os, and can change which is lowest.", "r²SCAN+rVV10 can choose the wrong magnetic order, or give one to a crystal that really has none."], "caution": "Some of these results are doubtful; see the notes after them.", "structure": {"cell": {"a": 7.949, "b": 8.169, "c": 3.585}, "sites": [["Os", "2a", 0, 0, 0], ["Cl", "4g", 0.2846, 0, 0], ["Cl", "4j", 0, 0.1911, 0.5]], "relaxed_in": "r²SCAN+rVV10", "starting_structure": "a calculated one from the Materials Project"}, "values": {"conductivity_W_per_m_K": null}, "ground_state": {"method": "r²SCAN+rVV10", "program": "dft", "energy_above_hull_meV_per_atom": 0, "magnetic_order": "antiferromagnetic"}, "notes_on_the_results": {"notes": ["The conductivity isn't settled, since the fitted force constants give imaginary phonons, among them a long sound wave of 7i cm⁻¹ at q = (0, 1/6, 0) (in the Brillouin zone of Cmmm), moving the atoms mostly along a, with 53% of its kinetic energy on Os and 47% on Cl (25% on Cl1 and 22% on Cl2), which may be the fit's error or a real instability.", "With the imaginary modes simply left out, phono3py gives 4.9 W/(m K) at 300 K, as a mean over directions, with principal values from 0.74 to 13. That is by relaxation times and tunnelling, and without four-phonon scattering. It may be far off, and counts as no value. In our test in DFT, five real crystals with modes of up to 110i cm⁻¹ came out at 0.3 to 1.9 times their measured conductivities.", "A separate calculation of its harmonic spectrum, by frozen waves, found no imaginary mode at its own wavevectors.", "The remaining notes are on the crystal's structure and ground state.", "Learned potentials relaxed some other structures of this formula and put them higher, and DFT didn't calculate them, so one may still be lower.", "By the formula's charges, its Os has four 5d electrons, and in an octahedron spin–orbit coupling usually leaves such an ion with no moment (J = 0). So the real crystal may well have no moments on Os, and no order of them. In our tests K₂OsBr₆ and Ba₂YIrO₆ kept their moments even with the coupling, though both are really non-magnetic (Warzanowski et al., doi:10.1103/PhysRevB.108.125120, 2023; and Hammerath et al., arXiv:1707.06027, 2017)."]}, "run_times": {"this_property": ["Drawing of randomly displaced supercells: 1 s on 4 vCPUs (AMD EPYC).", "r²SCAN+rVV10 single point, 86 runs (spin-polarised): from 8 s (30 atoms, 2×2×2 k-mesh) to 41 s (50 atoms, 18 k-points) on 16 vCPUs (AMD EPYC), summing to 25 min.", "PBEsol+U single point, 5 runs (10 atoms, spin-polarised): from 6 s (24 k-points, light settings) to 24 s (192 k-points) on 4 vCPUs (AMD EPYC), summing to 53 s.", "PBEsol+U search for the lowest filling of the orbitals, 2 runs (10 atoms, 12 k-points, spin-polarised, light settings): 3 to 4 s each on 4 vCPUs (AMD EPYC).", "PBEsol+U relaxation, 2 runs (10 atoms, spin-polarised): 12 s (168 k-points, 2 steps) and 14 s (84 k-points, 9 steps) on 16 vCPUs (AMD EPYC).", "PBEsol+U relaxation (10 atoms, 72 k-points, spin-polarised, 2 steps): 14 s on 4 vCPUs (AMD EPYC).", "PBEsol+U single point with band energies (10 atoms, 168 k-points, bands at 118 k-points, spin-polarised): 13 s on 16 vCPUs (AMD EPYC).", "PBEsol+U single point with band energies (10 atoms, 168 k-points, bands at 15 k-points, spin-polarised): 20 s on 4 vCPUs (AMD EPYC).", "PBEsol+U DFPT permittivity and Born charges with their ground state (10 atoms, 90 k-points, further k-points of its own for the field's response, spin-polarised): 36 s on 16 vCPUs (AMD EPYC).", "phono3py, harmonic phonons, after a fit of force constants to given forces (5 atoms, 2,394 q-points): 12 s on 16 vCPUs (AMD EPYC).", "phono3py, phonon Boltzmann transport by relaxation times with three-phonon scattering, after a fit of force constants to given forces (5 atoms, 2,394 q-points): 3.2 min on 16 vCPUs (AMD EPYC).", "Together these used 8.0 vCPU-hours."]}}